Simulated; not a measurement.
{"material": "amorphous Ti₇₉La₁₃Nb₈ oxide", "family": "optical oxide films and glasses", "design": {"base": "Ti", "second": "Nb", "second_percent": 8, "third": "La", "third_percent": 13, "fourth": null, "fourth_percent": 0}, "nominal_atomic_percent": {"La": 4.37, "Nb": 2.69, "O": 66.39, "Ti": 26.55}, "method": "One cell of this glass, which learned potentials quenched from the melt and DFT then relaxed. One cell's values scatter about the glass's. Springs kept the hot anions from pairing. So fast a quench leaves more disorder than a real glass has, and the composition may really crystallise or unmix. VASP then calculated the cells in r²SCAN+rVV10 at one k-point, without spin. A learned potential proposes how the ions follow a strain or a field, and directions in which it slides are pinned. That can leave one cell's modulus a fifth too high. The moduli are Voigt's averages, an upper bound. Neighbours are counted within 1.32 times the cation's usual distance to its three nearest anions, and their means are over the cations. The mean bond length averages each kind of bond's median. The formation energy is from the elements' crystals and molecules, with no correction. The electrons' responses are plain r²SCAN's. The spectrum is of independent electrons on a finer mesh, with the empty bands raised by HSE06's shift. Tauc's line is fitted where α is 30,000 to 200,000 per cm, and no gap is given where it ends well below the cells' lowest transitions. The index is at 633 nm, from ε∞ in a finite field, with that spectrum's dispersion.", "check_against_measurements": {"summary": "Against measurements on dense films and bulk glasses of oxides and oxynitrides, this method's mean error, and its root-mean-square error in a change, were: density 1% low and 5% (45 cases); Young's modulus 18% low and 21% (29 cases); index 1% high and 3% (34 cases); dielectric constant κ 3% low and 37% (76 cases); Tauc gap 13% low and 23% (31 cases, and 1 with no value). Over amorphous materials of all sorts, they were 1% high and 2% for 50 bond lengths, and 1% high and 13% for 53 coordination numbers. No formation energy or thermal conductivity was compared.", "properties": {"density": {"bar": "met", "least_change_taken_as_resolved": "12%"}, "Young's modulus": {"bar": "missed, with an error in a change of 21% (23% among films), against a bar of 11% and 64% for predicting no change", "least_change_taken_as_resolved": "26%"}, "refractive index": {"bar": "missed, with an error in a change of 4.1% among films, against a bar of 3.5% and 19% for predicting no change", "least_change_taken_as_resolved": "7%"}, "dielectric constant κ": {"bar": "missed, with an error in a change of 37% (45% among films), against a bar of 15% and 90% for predicting no change", "least_change_taken_as_resolved": "57%"}, "Tauc gap": {"bar": "missed, with an error in a change of 23%, against a bar of 9% and 39% for predicting no change", "least_change_taken_as_resolved": "26%"}, "mean bond length": {"bar": "missed, with an error in a change of 2.7% among films, against a bar of 2% and 22% for predicting no change", "least_change_taken_as_resolved": "4%"}, "mean coordination number": {"bar": "missed, with an error in a change of 13% (15% among films), against a bar of 10% and 69% for predicting no change", "least_change_taken_as_resolved": "17%"}}}, "atoms_in_the_cell": {"La": 3, "Nb": 3, "O": 66, "Ti": 27}, "density_g_per_cm3": 4.323, "youngs_modulus_gpa": 102.748, "mean_coordination": 5.758, "mean_bond_length_angstrom": 2.005, "formation_energy_ev_per_atom": -3.316, "static_dielectric_constant": 31.697, "refractive_index": 2.363, "tauc_gap_ev": 4.039, "bulk_modulus_gpa": 95.961, "shear_modulus_gpa": 38.874, "electronic_dielectric_constant": 5.269, "hse06_gap_between_levels_at_gamma_ev": 4.058, "failures": [], "structure_from_the_learned_potential": {"cubic_cell_side_angstrom": 10.512, "positions_angstrom": {"La": [[3.575, 6.338, 8.21], [9.482, 3.415, 1.457], [4.651, 2.364, 3.441]], "Nb": [[3.642, 10.226, 9.016], [0.883, 8.578, 6.103], [1.603, 3.77, 5.646]], "O": [[6.611, 10.31, 6.443], [6.36, 9.199, 0.924], [3.46, 3.874, 9.168], [8.802, 1.193, 6.829], [0.527, 10.488, 4.764], [0.412, 0.218, 0.003], [9.892, 8.457, 0.214], [2.241, 8.958, 9.564], [6.887, 2.421, 7.97], [7.985, 9.838, 9.053], [4.215, 9.492, 5.711], [8.646, 4.284, 6.272], [8.634, 9.654, 3.984], [10.079, 9.649, 7.176], [9.853, 6.819, 2.9], [3.764, 8.722, 2.95], [0.024, 2.602, 5.491], [2.13, 2.17, 6.82], [7.752, 5.293, 1.184], [0.715, 1.711, 2.15], [0.97, 4.307, 7.726], [1.595, 6.087, 9.484], [8.581, 0.032, 1.667], [10.134, 5.682, 0.308], [4.269, 8.061, 0.619], [7.487, 8.065, 6.783], [6.867, 5.54, 7.81], [7.649, 7.159, 10.02], [7.863, 7.861, 2.261], [0.578, 9.54, 2.37], [0.924, 4.82, 2.352], [4.467, 0.653, 7.656], [5.677, 3.871, 1.937], [2.643, 3.456, 4.232], [3.451, 5.329, 1.022], [8.676, 1.709, 10.132], [5.647, 0.239, 2.689], [4.696, 0.238, 10.379], [3.537, 2.508, 1.16], [7.606, 6.305, 4.769], [3.035, 6.142, 3.663], [4.938, 8.552, 8.611], [2.948, 0.651, 4.129], [6.464, 8.639, 4.172], [2.673, 10.377, 1.454], [0.68, 5.333, 5.022], [9.822, 7.643, 5.47], [9.104, 1.885, 3.431], [2.461, 1.248, 9.409], [1.75, 7.254, 1.556], [6.117, 3.703, 10.011], [4.563, 2.002, 5.716], [0.079, 1.952, 8.294], [1.641, 8.145, 4.357], [1.9, 10.235, 6.902], [5.372, 6.131, 9.909], [9.546, 6.487, 7.843], [5.515, 6.528, 2.639], [8.239, 4.169, 3.476], [6.964, 2.231, 5.043], [4.883, 6.916, 6.019], [1.816, 7.422, 7.058], [1.128, 3.273, 10.447], [5.51, 4.498, 4.4], [3.232, 4.861, 6.358], [8.868, 4.182, 9.19]], "Ti": [[4.21, 5.572, 5.0], [8.824, 6.935, 0.962], [10.434, 5.376, 8.834], [1.923, 2.912, 8.686], [8.152, 6.008, 6.621], [1.586, 5.602, 0.764], [4.557, 9.788, 1.506], [1.108, 9.045, 0.514], [3.884, 6.948, 2.145], [0.269, 1.057, 6.717], [5.888, 7.946, 10.059], [8.587, 7.657, 4.096], [1.846, 1.655, 0.817], [3.37, 0.55, 5.986], [4.465, 3.871, 0.29], [9.961, 0.302, 3.302], [6.152, 1.581, 6.574], [9.102, 10.397, 10.455], [8.216, 9.705, 7.29], [6.659, 5.044, 2.878], [8.592, 3.016, 4.883], [5.813, 8.582, 5.811], [7.032, 5.197, 9.617], [2.169, 9.692, 3.366], [7.177, 9.628, 2.628], [8.667, 2.44, 8.46], [0.997, 6.271, 3.53]]}}, "structure_relaxed_by_dft": {"cubic_cell_side_angstrom": 10.535, "positions_angstrom": {"La": [[3.573, 6.332, 8.219], [9.524, 3.435, 1.492], [4.669, 2.375, 3.449]], "Nb": [[3.632, 10.23, 9.023], [0.884, 8.603, 6.116], [1.614, 3.773, 5.651]], "O": [[6.635, 10.34, 6.477], [6.361, 9.195, 0.942], [3.453, 3.879, 9.194], [8.846, 1.182, 6.847], [0.494, 10.532, 4.809], [0.404, 0.211, 0.016], [9.898, 8.479, 0.244], [2.233, 8.979, 9.595], [6.926, 2.416, 7.981], [8.017, 9.857, 9.082], [4.234, 9.523, 5.727], [8.65, 4.306, 6.272], [8.655, 9.682, 3.988], [10.104, 9.662, 7.195], [9.877, 6.841, 2.906], [3.785, 8.731, 2.934], [0.011, 2.62, 5.524], [2.13, 2.172, 6.832], [7.773, 5.301, 1.189], [0.705, 1.7, 2.151], [0.99, 4.314, 7.743], [1.595, 6.1, 9.502], [8.586, 0.04, 1.688], [10.16, 5.696, 0.304], [4.281, 8.066, 0.609], [7.513, 8.096, 6.789], [6.908, 5.565, 7.831], [7.666, 7.166, 10.057], [7.895, 7.896, 2.265], [0.583, 9.569, 2.393], [0.941, 4.857, 2.353], [4.472, 0.648, 7.666], [5.689, 3.872, 1.937], [2.599, 3.407, 4.216], [3.452, 5.353, 1.021], [8.711, 1.717, 10.181], [5.651, 0.256, 2.673], [4.695, 0.216, 10.383], [3.537, 2.519, 1.163], [7.632, 6.335, 4.778], [3.05, 6.165, 3.668], [4.935, 8.561, 8.627], [2.952, 0.628, 4.144], [6.479, 8.673, 4.181], [2.678, 10.394, 1.449], [0.68, 5.335, 5.026], [9.855, 7.658, 5.47], [9.134, 1.898, 3.46], [2.462, 1.239, 9.433], [1.766, 7.29, 1.557], [6.113, 3.726, 10.014], [4.553, 2.027, 5.732], [0.081, 1.954, 8.318], [1.652, 8.179, 4.366], [1.913, 10.252, 6.917], [5.385, 6.142, 9.919], [9.586, 6.489, 7.847], [5.538, 6.54, 2.632], [8.235, 4.168, 3.492], [6.973, 2.219, 5.076], [4.922, 6.94, 6.043], [1.823, 7.442, 7.066], [1.122, 3.253, 10.467], [5.523, 4.516, 4.404], [3.244, 4.876, 6.329], [8.887, 4.181, 9.206]], "Ti": [[4.242, 5.621, 5.002], [8.85, 6.947, 0.979], [10.46, 5.374, 8.846], [1.919, 2.901, 8.712], [8.176, 6.034, 6.622], [1.583, 5.647, 0.764], [4.574, 9.801, 1.496], [1.099, 9.07, 0.523], [3.903, 6.955, 2.131], [0.258, 1.06, 6.716], [5.891, 7.943, 10.073], [8.606, 7.692, 4.1], [1.852, 1.655, 0.819], [3.375, 0.565, 6.008], [4.47, 3.884, 0.289], [9.99, 0.312, 3.322], [6.14, 1.581, 6.605], [9.107, 10.42, 10.497], [8.246, 9.728, 7.312], [6.67, 5.047, 2.878], [8.598, 3.016, 4.909], [5.826, 8.618, 5.83], [7.064, 5.211, 9.637], [2.202, 9.703, 3.354], [7.182, 9.654, 2.638], [8.702, 2.431, 8.501], [1.001, 6.296, 3.55]]}}, "run_times": ["melt and quench on the learned potential PET-MAD-S 1.6 (with VASP's single points, to correct its pressure), 6 runs (98 to 104 atoms): 7,316 to 7,815 s each on 4 vCPUs (AMD EPYC).", "r²SCAN+rVV10 relaxation in VASP, 6 runs (98 to 104 atoms): 441 to 4,825 s each on 16 vCPUs (AMD EPYC, Intel Xeon).", "r²SCAN response to a field in VASP, 4 runs (98 to 104 atoms): 2,975 to 3,770 s each on 16 vCPUs (AMD EPYC).", "r²SCAN+rVV10 force constants in VASP, 4 runs (98 to 104 atoms): 729 to 1,603 s each on 16 vCPUs (AMD EPYC).", "r²SCAN+rVV10 elastic constants in VASP, 6 runs (98 to 104 atoms): 1,124 to 3,447 s each on 16 vCPUs (AMD EPYC).", "HSE06 levels in VASP, 4 runs (98 to 104 atoms): 361 to 482 s each on 16 vCPUs (AMD EPYC).", "r²SCAN optical spectrum in VASP, 4 runs (98 to 104 atoms): 788 to 1,406 s each on 16 vCPUs (AMD EPYC)."]}